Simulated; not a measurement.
{"material": "amorphous SiO₂/largely crystalline HfO₂ with an oxide layer of 75% La and 25% Sn", "family": "dipole layers between amorphous silica and largely crystalline hafnia", "design": {"dopant": "Sn", "codopant": "La", "share": 75}, "added_cations_1e14_per_cm2": {"La": 5.44, "Sn": 1.81}, "method": "Learned potentials made this structure. NEP89 quenched the two films, and PET-MAD relaxed them, and then, with every mass set to 25 u, melted the middle of the stack at 5000 K, held it at 3200 K for 4.5 ps, cooled it to 1400 K in 9 ps and then to 100 K, and relaxed it. r²SCAN at 500 eV (PAW, Γ point, dipole correction) then relaxed it for up to 12 steps, towards 0.12 eV/Å. Atoms tagged 0 stayed where the potentials put them, and those tagged 2 moved as one body. The undoped stacks' and crystalline oxides' values were calculated beforehand in the DFT code, with the same PAW files. A threshold shift is the vacuum step of a blank, which is the same stack with a layer of HfO₂, less this stack's.", "check_against_measurements": "This method missed its check: for six elements, differences between mean shifts were 0.32 V off, where 0.25 was allowed and predicting no change gives 0.44. That supports a large change's direction, and not its size. The other quantities are unchecked. No measured shift was compared for Sn.", "limits": "There is no silicon channel, gate metal or fixed charge, and the layer was put at the interface by hand. The potentials have no explicit long-range electrostatics. PET-MAD's energies favour large dipoles more than r²SCAN's do, so it probably exaggerates differences between layers. The slab's free faces can set its gap. The melt's height is fixed by an assumed volume for each oxide, which the added thickness mostly repeats.", "note": "This is one small glass. Its step scatters from glass to glass by 0.6 to 1.2 V, depending on the layer, so only the mean of many is a prediction. A state's shares are as the DFT code divides it among the atoms, and another division would give other shares.", "zero_of_the_shifts": "The blank only adds HfO₂ to HfO₂, which should shift nothing, yet its vacuum step lies 0.26 ± 0.05 V from that of the stack with no layer, for an unknown cause. So the zero of these shifts is unsure by about that much, and those from the blank were mostly more negative than the measured ones.", "threshold_shift_of_all_cells_V": {"mean": -0.511, "standard_error": 0.065, "cells": 123, "mean_from_the_stack_with_no_layer": -0.237}, "r2SCAN": {"vacuum_step_hafnia_less_silica_eV": -1.013, "slab_gap_eV": 2.345, "highest_filled_state_shares": {"Si": 0.0, "O": 0.94, "Hf": 0.06, "La": 0.0, "Sn": 0.0}, "lowest_empty_state_shares": {"Si": 0.03, "O": 0.57, "Hf": 0.04, "La": 0.03, "Sn": 0.33}, "threshold_shift_V": -0.495, "largest_force_left_eV_per_angstrom": 1.187, "dopants": {"La": {"effective_coordination_number": 5.03, "oxygen_bond_angstrom": 2.42, "share_of_its_oxygens_on_Si": 0.5, "share_of_its_oxygens_on_Hf": 0.54}, "Sn": {"effective_coordination_number": 4.03, "oxygen_bond_angstrom": 1.982, "share_of_its_oxygens_on_Si": 0.88, "share_of_its_oxygens_on_Hf": 0.12}}, "Si_O_Si_bridges": 38, "oxygens_on_one_Si": 20, "O_O_bonds": 0}, "structure_from_the_learned_potentials": {"cell_angstrom": [10.5, 10.5, 30.0], "elements": "Si O O O O O O Si O Si O O Si O Si Si O O O O O O O Si O Si Si Si O Si O O Si O Si O O O Si Si O O O O O O Si Si O O O O O O Si Si O O O O O Si Si O O O O Si O Si O Si O Hf Hf O Hf Hf Hf O O Hf Hf O O Hf Hf O Hf O O O O O O O Hf O Hf Hf O O O Hf O O O O O O Hf O O Hf O O O Hf O O O Hf O O O Hf O Hf O O O O O O O Hf Hf O Hf Hf O O O O O O O O O O La O La O La O O La Sn O O La Sn O La", "tags": "000101010101000101100110101010011100000101101001111000110010110010111110122221212221221211212122211112212211221111111222222112211121212112212111111111111111111111111", "positions_angstrom": [[4.192, 7.309, 6.496], [10.113, 2.678, 7.172], [5.676, 0.878, 5.374], [5.1, 4.753, 14.702], [7.445, 2.252, 6.88], [5.333, 2.565, 13.078], [2.158, 2.069, 6.651], [5.944, 9.103, 14.3], [2.629, 6.923, 6.269], [2.099, 1.953, 13.049], [1.363, 6.406, 8.597], [4.832, 5.86, 9.857], [7.486, 5.762, 8.831], [6.693, 7.176, 8.717], [5.198, 10.013, 6.193], [8.874, 0.226, 9.955], [8.448, 8.192, 6.63], [9.848, 5.282, 16.216], [10.233, 8.923, 12.686], [10.499, 6.681, 6.229], [5.989, 3.708, 5.506], [3.821, 3.456, 10.118], [0.652, 7.792, 10.534], [3.377, 1.341, 7.446], [0.444, 6.827, 20.445], [1.363, 6.176, 6.969], [10.433, 6.862, 16.289], [5.959, 2.256, 6.256], [5.93, 1.817, 15.509], [1.162, 3.162, 7.332], [6.44, 9.789, 7.214], [9.468, 4.469, 18.739], [1.051, 6.297, 10.162], [10.412, 10.34, 10.372], [8.837, 1.728, 7.477], [5.156, 6.067, 6.137], [8.263, 9.516, 9.033], [6.666, 4.734, 7.876], [5.213, 7.354, 9.334], [8.986, 4.817, 11.296], [4.788, 8.552, 5.59], [4.441, 4.872, 12.229], [7.727, 5.192, 10.305], [4.737, 2.256, 7.356], [8.202, 0.502, 11.418], [1.644, 3.34, 8.888], [6.424, 5.077, 6.282], [6.349, 1.673, 13.997], [7.877, 2.207, 13.857], [2.873, 3.299, 13.695], [9.222, 3.217, 11.243], [8.926, 6.031, 8.147], [8.643, 1.626, 9.084], [3.774, 10.405, 6.862], [4.437, 3.894, 13.514], [9.535, 3.961, 17.159], [4.245, 7.67, 8.094], [7.83, 5.786, 5.782], [5.069, 8.483, 10.444], [1.404, 4.589, 6.646], [2.385, 5.665, 10.851], [0.603, 9.167, 11.355], [8.938, 6.659, 6.637], [8.978, 0.225, 6.865], [2.833, 0.736, 13.781], [2.813, 1.052, 8.944], [10.332, 5.373, 10.598], [2.578, 2.44, 9.876], [2.216, 1.949, 11.382], [3.846, 4.976, 10.745], [6.17, 0.1, 13.513], [8.029, 9.513, 7.422], [9.837, 9.85, 18.802], [9.488, 1.562, 24.199], [4.241, 9.395, 23.098], [0.742, 7.956, 24.623], [5.99, 1.56, 24.2], [4.163, 3.182, 19.182], [9.488, 6.811, 24.198], [2.331, 9.827, 18.966], [2.49, 8.278, 22.806], [7.738, 9.398, 23.101], [2.49, 6.808, 24.195], [6.024, 1.799, 18.706], [0.736, 5.515, 24.565], [0.74, 4.144, 23.097], [9.516, 5.486, 20.474], [7.734, 5.518, 24.572], [2.418, 0.752, 20.453], [8.023, 3.396, 17.048], [7.741, 2.71, 24.625], [0.055, 2.751, 16.771], [5.99, 3.03, 22.81], [7.97, 0.051, 16.903], [7.741, 7.959, 24.626], [4.239, 7.956, 24.624], [7.738, 4.148, 23.099], [2.537, 2.033, 18.851], [9.453, 0.541, 20.523], [6.025, 0.41, 20.489], [4.302, 1.709, 20.68], [2.49, 3.028, 22.804], [4.238, 2.707, 24.624], [4.083, 8.654, 18.939], [7.735, 0.268, 24.574], [9.478, 0.309, 22.614], [7.168, 8.149, 13.793], [5.889, 9.716, 18.733], [0.742, 2.706, 24.623], [2.485, 0.304, 22.613], [2.312, 5.609, 20.48], [7.934, 6.725, 19.993], [4.312, 9.61, 20.914], [5.867, 0.544, 17.001], [0.627, 9.514, 21.018], [5.337, 7.063, 19.263], [4.472, 8.69, 13.774], [0.74, 9.394, 23.097], [9.488, 8.282, 22.81], [5.985, 0.307, 22.614], [0.736, 0.265, 24.567], [4.24, 4.145, 23.097], [2.486, 5.554, 22.612], [4.198, 3.308, 17.159], [4.226, 4.623, 20.965], [5.99, 6.808, 24.199], [5.984, 5.557, 22.612], [6.166, 5.749, 20.461], [0.747, 4.392, 21.006], [2.682, 7.452, 19.792], [4.24, 0.265, 24.569], [9.261, 1.816, 18.896], [5.991, 8.281, 22.81], [6.006, 4.416, 18.987], [9.477, 5.558, 22.613], [9.75, 0.768, 17.261], [7.641, 3.047, 19.147], [9.489, 3.032, 22.81], [2.49, 1.559, 24.197], [0.844, 8.458, 19.337], [4.239, 5.514, 24.568], [7.717, 9.685, 20.965], [7.764, 4.317, 20.932], [7.635, 1.702, 20.72], [0.882, 0.072, 16.337], [1.366, 7.13, 15.674], [0.495, 1.972, 13.375], [3.73, 7.865, 17.145], [2.11, 9.57, 11.667], [8.67, 5.327, 12.771], [4.198, 10.04, 11.806], [10.276, 7.389, 17.829], [2.446, 2.05, 16.474], [2.922, 4.832, 18.794], [7.536, 5.774, 14.658], [9.216, 7.611, 15.446], [6.768, 6.474, 16.703], [2.657, 9.102, 15.475], [9.231, 1.802, 12.53], [6.017, 9.284, 15.884], [0.664, 1.53, 20.808], [7.665, 8.126, 17.987], [8.977, 9.281, 14.214], [3.905, 0.244, 16.812], [4.617, 5.652, 17.014]]}, "structure_after_r2SCAN": {"cell_angstrom": [10.5, 10.5, 30.0], "elements": "Si O O O O O O Si O Si O O Si O Si Si O O O O O O O Si O Si Si Si O Si O O Si O Si O O O Si Si O O O O O O Si Si O O O O O O Si Si O O O O O Si Si O O O O Si O Si O Si O Hf Hf O Hf Hf Hf O O Hf Hf O O Hf Hf O Hf O O O O O O O Hf O Hf Hf O O O Hf O O O O O O Hf O O Hf O O O Hf O O O Hf O O O Hf O Hf O O O O O O O Hf Hf O Hf Hf O O O O O O O O O O La O La O La O O La Sn O O La Sn O La", "tags": "000101010101000101100110101010011100000101101001111000110010110010111110122221212221221211212122211112212211221111111222222112211121212112212111111111111111111111111", "positions_angstrom": [[4.192, 7.309, 6.496], [10.113, 2.678, 7.172], [5.676, 0.878, 5.374], [4.737, 4.398, 14.672], [7.445, 2.252, 6.88], [4.985, 2.432, 12.827], [2.158, 2.069, 6.651], [5.647, 8.965, 13.964], [2.629, 6.923, 6.269], [1.8, 1.886, 12.918], [1.363, 6.406, 8.597], [4.784, 5.878, 9.878], [7.486, 5.762, 8.831], [6.693, 7.176, 8.717], [5.198, 10.013, 6.193], [8.789, 0.234, 9.974], [8.448, 8.192, 6.63], [9.747, 4.681, 16.054], [9.663, 8.852, 12.684], [10.499, 6.681, 6.229], [5.989, 3.708, 5.506], [3.695, 3.475, 10.256], [0.512, 7.826, 10.571], [3.377, 1.341, 7.446], [-0.152, 6.428, 20.201], [1.363, 6.176, 6.969], [10.136, 6.308, 16.068], [5.959, 2.256, 6.256], [5.457, 1.535, 15.258], [1.162, 3.162, 7.332], [6.44, 9.789, 7.214], [8.932, 3.833, 18.528], [0.963, 6.35, 10.153], [10.29, 10.34, 10.551], [8.837, 1.728, 7.477], [5.156, 6.067, 6.137], [8.263, 9.516, 9.033], [6.666, 4.734, 7.876], [5.213, 7.354, 9.334], [8.909, 4.862, 11.32], [4.788, 8.552, 5.59], [4.31, 4.94, 12.263], [7.664, 5.271, 10.338], [4.737, 2.256, 7.356], [7.999, 0.55, 11.365], [1.644, 3.34, 8.888], [6.424, 5.077, 6.282], [5.969, 1.518, 13.767], [7.489, 2.147, 13.735], [2.532, 3.297, 13.42], [9.156, 3.272, 11.094], [8.926, 6.031, 8.147], [8.643, 1.626, 9.084], [3.774, 10.405, 6.862], [4.125, 3.754, 13.348], [9.074, 3.434, 16.942], [4.245, 7.67, 8.094], [7.83, 5.786, 5.782], [5.015, 8.531, 10.39], [1.404, 4.589, 6.646], [2.31, 5.777, 10.866], [0.293, 9.092, 11.528], [8.938, 6.659, 6.637], [8.978, 0.225, 6.865], [2.534, 0.76, 13.78], [2.813, 1.052, 8.944], [10.26, 5.43, 10.63], [2.525, 2.427, 9.875], [2.031, 1.755, 11.279], [3.75, 5.049, 10.76], [5.823, -0.026, 13.198], [8.029, 9.513, 7.422], [9.238, 9.306, 18.384], [8.86, 1.157, 23.859], [3.612, 8.99, 22.758], [0.113, 7.551, 24.282], [5.361, 1.155, 23.86], [3.537, 2.782, 18.911], [8.86, 6.406, 23.858], [1.701, 9.432, 18.579], [1.862, 7.874, 22.466], [7.11, 8.993, 22.761], [1.861, 6.403, 23.855], [5.34, 1.466, 18.414], [0.108, 5.111, 24.225], [0.111, 3.74, 22.756], [8.957, 5.034, 20.191], [7.106, 5.113, 24.231], [1.742, 0.351, 20.11], [7.499, 3.244, 16.607], [7.112, 2.305, 24.285], [-0.527, 2.117, 16.551], [5.361, 2.626, 22.47], [7.619, -0.429, 16.051], [7.112, 7.555, 24.286], [3.61, 7.552, 24.284], [7.109, 3.743, 22.759], [1.972, 1.624, 18.512], [8.731, 0.086, 20.146], [5.377, 0.084, 20.177], [3.651, 1.326, 20.4], [1.861, 2.623, 22.464], [3.609, 2.302, 24.284], [3.478, 8.29, 18.605], [7.106, -0.136, 24.234], [8.849, -0.096, 22.274], [7.004, 8.134, 13.688], [5.286, 9.404, 18.337], [0.113, 2.302, 24.283], [1.856, -0.101, 22.273], [1.707, 5.21, 20.171], [7.373, 6.264, 19.639], [3.705, 9.227, 20.519], [5.127, 0.251, 16.691], [0.043, 9.165, 20.672], [4.801, 6.742, 18.966], [4.263, 8.455, 13.283], [0.111, 8.99, 22.757], [8.86, 7.878, 22.47], [5.356, -0.097, 22.274], [0.108, -0.139, 24.226], [3.611, 3.741, 22.757], [1.858, 5.149, 22.272], [3.624, 2.92, 16.849], [3.63, 4.242, 20.606], [5.361, 6.403, 23.858], [5.355, 5.152, 22.272], [5.562, 5.347, 20.165], [0.167, 3.973, 20.656], [2.126, 7.057, 19.474], [3.611, -0.14, 24.229], [8.264, 1.141, 18.33], [5.362, 7.876, 22.47], [5.39, 4.053, 18.651], [8.848, 5.153, 22.273], [9.223, 0.164, 16.878], [7.005, 2.674, 18.842], [8.86, 2.628, 22.47], [1.861, 1.154, 23.857], [0.304, 8.006, 19.066], [3.61, 5.11, 24.228], [7.069, 9.27, 20.541], [7.13, 3.931, 20.584], [7.007, 1.357, 20.414], [-0.112, -0.765, 15.385], [0.916, 6.765, 15.225], [0.204, 1.89, 13.262], [3.198, 7.527, 16.782], [1.721, 9.327, 12.21], [8.608, 5.215, 12.834], [3.824, 9.992, 11.524], [10.02, 6.8, 17.589], [1.933, 1.827, 16.134], [2.303, 4.437, 18.468], [7.192, 4.965, 14.717], [8.754, 6.929, 15.351], [6.261, 6.174, 16.435], [2.338, 8.679, 14.953], [8.914, 1.942, 12.422], [5.322, 9.1, 15.53], [-0.08, 1.127, 20.249], [7.032, 7.734, 17.864], [8.766, 8.704, 14.402], [3.23, -0.086, 16.478], [4.105, 5.308, 16.827]]}, "run_times": ["melt and quench of 2 cells with the learned potential PET-MAD, 64 runs (165 atoms): 2,073 to 5,273 s each on 4 vCPUs (AMD EPYC, Intel Xeon).", "r²SCAN relaxation, 128 runs (165 atoms): 131 to 2,076 s each on 16 vCPUs (AMD EPYC, Intel Xeon).", "HSE06 single point, 4 runs (165 atoms): 405 to 463 s each on 16 vCPUs (AMD EPYC)."]}